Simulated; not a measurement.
{"formula": "CuIBr3", "space_group": "P-1", "property": "magnetic ground state among collinear orders", "method": {"name": "r²SCAN+rVV10", "program": "dft", "known_error": "On insulators without a U in our tests, it told rightly whether a magnet has a net moment or is an antiferromagnet in 124 of 135, missed measured ordered moments by 0.4 μB on average, and gave an order to 9 of 22 that really have none. Its competing phases and elements may have used any of our builds. Put on one zero, their energies agreed within 0.13 meV per atom in nine of ten, but about one magnetic run in fifty ended in another state."}, "notes": ["The moments are spins alone, and a site's is that within a sphere whose radius is about 0.4 of its atom's shortest bond.", "A label such as Br3 counts that element's sites, in the structure's order.", "The values with spin–orbit coupling rest on a further run, with no atom moved and the spins started along c. All the others leave it out.", "Without a U, the gap in r²SCAN+rVV10 of a compound with moments on an open d shell can be several times too narrow."], "caution": "Some of these results are doubtful; see the notes after them.", "structure": {"cell": {"a": 6.863, "b": 6.754, "c": 7.25, "alpha": 88.33, "beta": 100.15, "gamma": 103.16}, "sites": [["Cu", "2i", 0.2477, 0.497, 0.4903], ["I", "2i", 0.3216, 0.0761, 1.0245], ["Br", "2i", 0.059, 0.7535, 0.4911], ["Br", "2i", 0.1888, 0.403, 0.0358], ["Br", "2i", 0.4523, 0.2531, 0.5457]], "relaxed_in": "r²SCAN+rVV10", "starting_structure": "a calculated one from the Alexandria database"}, "values": {"magnetic_order": "antiferromagnetic", "kind_of_order_is_decided_in_this_method": true, "net_moment_μB_per_formula_unit": 0.0, "site_moments_μB": {"Cu": [0.46, -0.46], "Br3": [0.16, -0.16]}, "with_spin_orbit": {"sizes_of_spin_moments_μB": {"Cu": 0.46, "Br": {"from": 0.0, "to": 0.16}}}, "without_it_on_the_same_k_points": {"sizes_of_spin_moments_μB": {"Cu": 0.46, "Br": {"from": 0.0, "to": 0.16}}}, "list_of_orders": [{"order": "the ground state's order (spins opposed in half of the Cu–Cu pairs at 3.43 Å, none at 6.75 Å, all at 6.81 Å and none at 7.25 Å)", "energy_meV_per_magnetic_atom": -32}, {"order": "spins opposed in half of the Cu–Cu pairs at 3.43 Å, none at 6.75 Å, all at 6.81 Å and all at 7.25 Å", "energy_meV_per_magnetic_atom": -32}, {"order": "spins opposed in half of the Cu–Cu pairs at 3.43 Å, all at 6.75 Å, all at 6.81 Å and all at 7.25 Å", "energy_meV_per_magnetic_atom": -31}, {"order": "spins opposed in half of the Cu–Cu pairs at 3.43 Å, all at 6.75 Å, none at 6.81 Å and all at 7.25 Å", "energy_meV_per_magnetic_atom": -27}, {"order": "parallel spins", "energy_meV_per_magnetic_atom": 0}, {"order": "spins opposed in all of the Cu–Cu pairs at 3.43 Å, none at 6.75 Å, all at 6.81 Å and none at 7.25 Å", "energy_meV_per_magnetic_atom": 3.7}]}, "ground_state": {"method": "r²SCAN+rVV10", "program": "dft", "energy_above_hull_meV_per_atom": 70}, "notes_on_the_results": {"notes": ["By their coarse meshes of k-points, the list's energies can be several meV off.", "Spins are opposed in half of the Cu–Cu pairs at 3.43 Å. The spins form (100) layers 3.3 Å apart, two up and two down.", "This is the lowest state found from 29 collinear starts. The list's distances and energies, per Cu, are from rougher runs with fewer k-points, on one structure close to the final one. With the two compared states relaxed and with the full k-points, this state lies 22 meV per Cu below parallel spins. The list leaves out further states, from −19.5 up."]}}